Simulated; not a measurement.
{"formula": "Rb2PaNpO6", "space_group": "P4/mmm", "property": "magnetic ground state among collinear orders", "method": {"name": "r²SCAN", "program": "dft", "known_error": "On compounds of Ce, Yb and the actinides in our tests, it told rightly whether a magnet has a net moment or is an antiferromagnet in 29 of 41, and gave moments to 30 of 43 that have no magnetic order."}, "notes": ["The moments are spins alone, and a site's is that within a sphere whose radius is about 0.4 of its atom's shortest bond.", "A label such as O3 counts that element's sites, in the structure's order.", "The values with spin–orbit coupling rest on a further run, with no atom moved and the spins started along c. All the others leave it out. A small change in an actinide's spin doesn't show that the coupling matters little.", "Few compounds of Pa have been made, so a missing competing phase is likelier than usual.", "A partly filled 5f shell has several states in r²SCAN, and a calculation can end in one that is up to 0.1 eV per atom above the lowest, with another gap and another ranking of the magnetic orders.", "The moments on neptunium are the spins alone, without the orbital moment, which opposes the spin and is usually as large or larger. The real moments on neptunium, and their order, may be quite different, or they may vanish.", "r²SCAN puts the filled 5f levels of neptunium too high and the empty ones too low, so the real gap may be much wider than r²SCAN's, as it was by 1.5 to 2 eV in our tests of three dioxides.", "The ground state's two gaps alone don't show whether spin–orbit coupling has inverted the bands.", "With spin–orbit coupling a gap in r²SCAN is usually too narrow, unless the bands are inverted, so it needn't be nearer the real one than the gap without."], "caution": "Some of these results are doubtful; see the notes after them.", "values": {"magnetic_order": "antiferromagnetic", "kind_of_order_is_decided_in_this_method": true, "net_moment_μB_per_formula_unit": 0.0, "site_moments_μB": {"Np": [1.87, -1.87], "O3": [0.06, -0.06]}, "with_spin_orbit": {"sizes_of_spin_moments_μB": {"Np": 1.68}}, "without_it_on_the_same_k_points": {"sizes_of_spin_moments_μB": {"Np": 1.87}}, "list_of_orders": [{"order": "the ground state's order (spins opposed in all of the Np–Np pairs at 4.35 Å and all at 8.67 Å)", "energy_meV_per_magnetic_atom": -12.1}, {"order": "spins opposed in all of the Np–Np pairs at 4.35 Å and none at 8.67 Å", "energy_meV_per_magnetic_atom": -11.0}, {"order": "spins opposed in none of the Np–Np pairs at 4.35 Å and all at 8.67 Å", "energy_meV_per_magnetic_atom": -0.8}, {"order": "parallel spins", "energy_meV_per_magnetic_atom": 0}]}, "structure": {"cell": {"a": 4.349, "c": 8.661}, "sites": [["Rb", "2g", 0, 0, 0.2574], ["Pa", "1c", 0.5, 0.5, 0], ["Np", "1d", 0.5, 0.5, 0.5], ["O", "2e", 0, 0.5, 0.5], ["O", "2f", 0, 0.5, 0], ["O", "2h", 0.5, 0.5, 0.2543]], "relaxed_in": "r²SCAN", "starting_structure": "a calculated one from the Alexandria database"}, "ground_state": {"method": "r²SCAN", "program": "dft", "energy_above_hull_meV_per_atom": 44}, "notes_on_the_results": {"notes": ["By their coarse meshes of k-points, the list's energies can be several meV off.", "Spins are opposed in all of the Np–Np pairs at 4.35 Å and in none at 6.15 Å. The spins form alternating (111) layers, 2.9 Å apart. The pairs that O bridges at over 140° are Np–O–Np at 4.35 Å (180°), all opposed.", "This is the lowest state found from seven collinear starts. The list's distances and energies, per Np, are from rougher runs with fewer k-points, on the structure relaxed from parallel spins. With the two compared states relaxed and with the full k-points, this state lies 12.1 meV per Np below parallel spins. The list leaves out further states, from +34 up. In the list, the states at −0.8 and 0 are metals.", "A run with spin–orbit coupling can settle in several states, so it was started both afresh and from the saved density of a run without the coupling. The start from the density gives the values with the coupling, since it ended 70 meV per Np atom below the fresh start, which had no gap, or one under 0.05 eV. These starts can't rule out a still lower state. Each run that read the density was on the DFT code, and its time includes a repeat of the run that saved it."]}}